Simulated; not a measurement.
{"property": "energy of a planar fault in a random alloy", "host": "Al", "host_structure": "fcc", "alloy": "Al(1−x)Zn(x) at x = 0.083", "fault": "intrinsic stacking fault on (1 1 1)", "series": ["The intrinsic stacking fault on (1 1 1) in fcc Al(1−x)Zn(x)", "The intrinsic stacking fault on (1 1 1) in fcc Al with a guest on a twelfth of the sites of Al"], "definition": "The energy is the excess over the same cell before it slips, for each unit of area. It's the mean over six planes, each slipped in turn, with no atoms changing places, and so with no segregation. The alloy is taken as random, in the host's structure, and needn't be stable so.", "method": "r²SCAN, with plane waves and PAW, in a leaning periodic cell of 72 atoms with no vacuum, and one fault in its 14 Å. The cell is a special quasirandom one of our own making, with as many guests in each plane, annealed so that their pairs, and the changes in those on slipping, are near a random alloy's. Its volume and atoms were relaxed. After each slip the atoms and the cell's height relaxed again. The plane waves faded out smoothly about a cutoff of 360 eV, with Gaussian smearing of 0.2 eV, and energies are taken to zero width. It was relaxed on 4×4×3 k-points, and its energy is on 9×9×6. The DFT code's search for lower electronic states ran on each final structure, on the coarser mesh, and included magnetic ones. PBEsol and RPBE repeated every slip as single points on r²SCAN's structures, at 300 and 300 eV. The structures were scaled by 1.005 for PBEsol and 1.018 for RPBE, which brings the pure host to that functional's own volume. There is no spin–orbit coupling, and no vibration or temperature. r²SCAN took 3 such cells, from different seeds, and the energy is their mean. The other methods took the first alone, and add r²SCAN's change from that to the mean. The details below are the first's.", "known_errors": "The changes from the pure host missed their check against six measured alloys, of Cu, Ag, Ni and Ge. All fell, as measured, but five fell too far, and the median error was 91% (19 mJ/m²). In Cu that can take the energy below zero, where the measured ones stay positive. The one semiconductor was GeSi, whose measured change is within its own error. Real alloys needn't be random. Denser k-meshes moved three metallic alloys' energies by about 2 mJ/m² or less, which is up to a third of a small one. Six pure metals in this short cell were within 3 mJ/m² of their own records, which is 16% for Ag. Dilute cells from different seeds can be alike, and then understate the error. ", "fault_energy_mJ_per_m2": {"r2SCAN": 187, "PBEsol": 146, "RPBE": 132}, "by_cell_r2SCAN_mJ_per_m2": [187, 187, 187], "by_slip_mJ_per_m2": {"r2SCAN": [188, 194, 188, 181, 187, 188], "PBEsol": [146, 150, 146, 141, 145, 146], "RPBE": [132, 136, 132, 126, 132, 132]}, "standard_deviation_of_single_slips_r2SCAN_mJ_per_m2": 4.1, "at_the_fault_r2SCAN": {"on_the_coarser_mesh_mJ_per_m2": 149, "bonds_across_a_plane": {"Al–Al": {"count": 30.3, "mean_ang": 2.842}, "Al–Zn": {"count": 5.3, "mean_ang": 2.851}, "Zn–Zn": {"count": 0.3, "mean_ang": 2.876}}}, "before_the_slip_r2SCAN": {"a_ang": 3.987, "a_over_the_host's": 0.9979, "bonds_in_the_cell": {"Al–Al": {"count": 362.0, "mean_ang": 2.821}, "Al–Zn": {"count": 68.0, "mean_ang": 2.81}, "Zn–Zn": {"count": 2.0, "mean_ang": 2.819}}, "cell_ang": [[8.457, -4.883, 0.0], [0.0, 9.765, 0.0], [0.0, 0.0, 13.81]], "atoms_ang": ["Al 1.411 0.814 1.151", "Al 2.824 3.252 1.151", "Al 4.238 0.800 1.144", "Al 5.637 3.253 1.151", "Al 7.036 0.797 1.144", "Al -0.003 8.137 1.151", "Al 1.411 5.695 1.151", "Al 2.827 -1.627 1.150", "Al 4.239 5.710 1.159", "Zn 5.637 -1.625 1.151", "Al 7.037 -4.054 1.158", "Al -0.006 3.255 1.150", "Al 2.828 1.626 3.455", "Al 4.235 4.071 3.456", "Al 5.636 1.625 3.457", "Al 7.042 4.077 3.452", "Al -0.006 6.505 3.453", "Al 1.413 -0.815 3.453", "Al 2.828 6.508 3.455", "Al 4.239 -0.827 3.443", "Zn 5.637 -3.253 3.453", "Al 7.037 -0.824 3.445", "Al -0.006 1.628 3.456", "Al 1.407 4.067 3.452", "Al -0.001 -0.001 5.757", "Al 1.416 2.441 5.756", "Al 2.827 0.007 5.755", "Zn 4.231 2.436 5.754", "Al 5.638 0.007 5.757", "Al 7.038 2.436 5.757", "Al -0.006 4.883 5.757", "Al 1.412 7.324 5.752", "Al 2.823 4.874 5.757", "Al 4.234 -2.441 5.748", "Al 5.633 4.875 5.752", "Al 7.043 -2.443 5.746", "Al 1.414 0.818 8.063", "Al 2.826 3.247 8.056", "Al 4.233 0.819 8.059", "Al 5.637 3.245 8.050", "Zn 7.043 0.813 8.056", "Al -0.007 8.132 8.056", "Al 1.402 5.694 8.056", "Al 2.818 -1.625 8.054", "Al 4.229 5.697 8.057", "Al 5.640 -1.615 8.056", "Al 7.047 -4.067 8.055", "Al -0.003 3.263 8.054", "Zn 2.825 1.627 10.357", "Al 4.226 4.058 10.357", "Al 5.634 1.623 10.351", "Al 7.047 4.069 10.360", "Al -0.006 6.508 10.351", "Al 1.416 -0.806 10.358", "Al 2.818 6.513 10.359", "Al 4.230 -0.803 10.365", "Al 5.639 -3.251 10.360", "Al 7.040 -0.805 10.361", "Al 0.006 1.633 10.359", "Al 1.411 4.063 10.358", "Al -0.002 0.002 12.663", "Al 1.410 2.440 12.655", "Al 2.827 0.005 12.654", "Al 4.230 2.431 12.654", "Zn 5.636 0.003 12.659", "Al 7.041 2.430 12.657", "Al -0.009 4.883 12.655", "Al 1.412 7.326 12.658", "Al 2.821 4.886 12.663", "Al 4.239 -2.424 12.669", "Al 5.637 4.884 12.661", "Al 7.038 -2.427 12.668"]}, "run_times": ["r²SCAN relaxation of the perfect crystal, in the DFT code (1 atoms): 9 s on 8 vCPUs (AMD EPYC).", "r²SCAN relaxation and single point of the perfect alloy, in the DFT code, 3 runs (72 atoms): 267 to 428 s each on 16 vCPUs (AMD EPYC).", "r²SCAN relaxation and single point of the alloy, slipped on one plane, in the DFT code, 18 runs (72 atoms): 220 to 446 s each on 16 vCPUs (AMD EPYC).", "PBEsol search for the perfect crystal's volume, in the DFT code (1 atoms): 4 s on 8 vCPUs (AMD EPYC).", "PBEsol single points on r²SCAN's structures, in the DFT code, 7 runs (72 atoms): 105 to 150 s each on 16 vCPUs (AMD EPYC).", "RPBE search for the perfect crystal's volume, in the DFT code (1 atoms): 5 s on 8 vCPUs (AMD EPYC).", "RPBE single points on r²SCAN's structures, in the DFT code, 7 runs (72 atoms): 108 to 127 s each on 16 vCPUs (AMD EPYC)."]}